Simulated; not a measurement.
{"formula": "TiB", "space_group": "Pnma", "property": "dilute substitutional solute", "of": {"solute": "Si"}, "method": {"name": "r²SCAN supercell, relaxed in a fixed cell and corrected for its strain", "program": "dft", "known_error": "In pure non-magnetic metals, plain r²SCAN missed 22 measured heats of solution by 0.13 eV on average and up to 0.5, 32 changes of volume by 0.6 Å³ and up to 3.8, with transition metals' the worst, and 18 bindings with a vacancy by 0.07 eV and up to 0.2, and all three heats at saturation were 0.3 to 0.7 eV too high; no compound was checked."}, "notes": ["One atom of Si took the place of one of B or Ti in a supercell of 96 atoms that repeats every 11.0 Å, and the atoms were relaxed in the fixed cell. Each of two unlike sites was calculated."], "values": {"replaces": "B", "heat_of_solution_from_its_element_eV": -0.83, "chemical_potential_of_the_replaced_atom_for_that_heat_from_its_element_eV": -1.79, "heat_of_solution_at_saturation_eV": 1.18, "change_of_volume_Å3_per_solute_atom": 8.2}, "structure": {"cell": {"a": 6.102, "b": 3.048, "c": 4.557}, "sites": [["Ti", "4c", 0.1776, 0.25, 0.1225], ["B", "4c", 0.0301, 0.25, 0.5995]], "relaxed_in": "r²SCAN", "starting_structure": "a measured one from the Crystallography Open Database"}, "ground_state": {"method": "r²SCAN", "program": "dft", "energy_above_hull_meV_per_atom": 0, "magnetic_order": "none"}, "notes_on_the_results": {"notes": ["Its heat of solution on B is −0.83 eV, counted from Si (space group Fd-3m), so dissolving it gives off heat. That is for the growth of the host that favours the solute most, with a chemical potential, counted from the element at 0 K, of −1.79 eV for B, in equilibrium with elemental Ti. The heat would be 2.24 eV on Ti, in the growth that favours each. So those differences needn't be site preferences. The Si prefers the site of B to that of Ti by 3.26 eV where the host is grown poorest in B, and the site of B to that of Ti by 2.87 eV where it is poorest in Ti. At saturation the heat on B is 1.18 eV, with chemical potentials, counted from the elements at 0 K, of −1.82 eV for Si and −1.59 eV for B, in equilibrium with solid Ti₃B₄ from the Materials Project and solid Ti₅Si₃ from the Materials Project. The higher the heat at saturation, the less dissolves.", "With the Si on B, relaxing moves the nearest atoms: 2 B by 0.13 Å outwards. The Si ends 0.13 Å off the site, and as nearest neighbours has 2 B at 2.01 Å. By the cell's stress and the host's bulk modulus, each atom of Si would swell the crystal by 8.2 Å³, or 78% of a mean atom's volume. For the fixed cell's strain, 0.03 eV has been taken off its energy there. For a large misfit, larger cells changed the heats by up to 0.2 eV in our three tests, and may change them by more. This state has no moments, and no run started with one on the solute.", "On Ti the Si would change the volume by −4.0 Å³, and has 7 B at 2.30 to 2.80 Å and 2 Ti at 2.76 Å.", "No site between the atoms was calculated. Each cell was relaxed again after the Si had been pushed 0.3 Å off its place, so that no symmetry could hold it. That gained no more than 0.02 eV. A lower form may still have been missed. Zero-point motion and the entropy of vibrations are left out."]}, "run_times": {"this_property": ["Choice of a supercell: 2 s on 16 vCPUs (Intel Xeon).", "r²SCAN single point, 7 runs: from 7 s (8 atoms, 2,304 k-points) to 5.9 min (96 atoms, 192 k-points) on 16 vCPUs, summing to 17 min.", "r²SCAN relaxation in a fixed cell, 6 runs (96 atoms, 3×3×3 k-mesh): from 87 s (4 steps) to 2.9 min (5 steps) on 16 vCPUs (AMD EPYC), summing to 13 min.", "Together these used 8.0 vCPU-hours.", "Its runs, timed or not, include those on the perfect crystal, but not any shared ones behind its elements' energies and its competing phases."]}}